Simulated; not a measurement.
{"property": "core-level binding energies and their shifts (XPS)", "surface": "β-Si₃N₄(0001) with 6.0 NH₂ and 6.0 NH per nm²", "species": "What this step leaves on the surface.", "step": "Ligand's removal by a hydrogen atom, on β-Si₃N₄(0001) with 6.0 NH₂ and 6.0 NH per nm²: first Si₂Cl₆ binds at N–H and loses Cl as HCl; and in this step an H atom takes the grafted group's Cl, as HCl", "equation": "N–Si(SiCl₃)Cl₂* + H → N–Si(SiCl₃)Cl* + HCl", "notation": "A star marks what is bound to the surface. The atoms before a grafted atom count the surface's hydrogens that its ligands have taken, and it may be bonded to more. SiCl₃ is trichlorosilyl.", "molecules": ["Si₂Cl₆, hexachlorodisilane (HCDS)", "H, hydrogen atom", "HCl, hydrogen chloride"], "structure_from": "r²SCAN+rVV10 in our DFT code relaxed it, after a search with a learned potential. In that functional the step's energy is +0.10 eV, where a negative one is downhill. That doesn't show that the step occurs, and the product may have lower forms.", "series": ["Core levels after a step on several surfaces: first Si₂Cl₆ binds at X–H and loses Cl as HCl; and in this step an H atom takes the grafted group's Cl, as HCl, changing the surface", "Core levels after a step on β-Si₃N₄(0001) with 6.0 NH₂ and 6.0 NH per nm²: first a precursor of Si binds at N–H and loses Cl as HCl; and in this step an H atom takes the grafted group's Cl, as HCl, changing the rest of the precursor"], "slab": "The slab was cut from the bulk crystal, with five atomic planes. Its lowest layers are held at the bulk's places, and their cut bonds are capped with H. Its top was annealed with the learned potential PET-MAD-S 1.6, and r²SCAN+rVV10 then chose among several forms. Here its cell has 47 Si, 69 N, 44 H and 4 Cl in all, on 1.50 nm², which makes 0.67 of the added species per nm². The crystal's own narrow channels run straight through the slab, to its held back.", "definition": "A binding energy is the energy that takes one electron out of that atom's core shell, with the other electrons relaxed and the nuclei held, as in the main line of an X-ray photoelectron spectrum (XPS). It counts from the clean face's vacuum level, with the substrate's own lines held where they are on the clean face, as spectra are aligned in practice. A measured spectrum counts from the sample's Fermi level, and so lies several eV lower, so it's the distances between the lines here, the substrate's included, that compare with one. A shift is this line less the other, so that a positive one is a higher binding energy. Its initial-state part is the change in the depth of the shell's Kohn–Sham level without a hole, and its final-state part is the rest, which is negative where the hole is better screened. Satellites, multiplets and vibrations are left out.", "method": "Plane-wave PAW DFT in VASP 6.6.1, in r²SCAN, HSE06 and PBEsol, all on that one structure, with a cutoff of 450 eV, real-space projectors, Gaussian smearing of 0.05 eV, the Γ point, and the Coulomb kernel cut off across the vacuum. The PAW files are Si_GW, N_GW, H and Cl_GW. Each energy is the difference of two self-consistent total energies, with and without the hole (ΔSCF). The hole is spherical and has no spin, and the rest of the core is frozen. The runs are spin-polarised, with the total moment held at 1 μB. The electron leaves the slab. Our own classical correction turns the thin slab, with a hole in every cell, into a thick solid with one hole. It treats the hole as a charge in a layered dielectric (after Komsa and Pasquarello, Phys. Rev. Lett. 110, 095505, 2013), whose permittivity is the slab's own answer to a field in r²SCAN. With a hole the bands' fillings are held, with few or no empty bands, so VASP's warnings of too few bands and of their order are expected. The energy is minimised until a step gains under 3 meV, or for at most 21 steps (twice, if those still gain over 30), in PBEsol from the ground state's orbitals, and then in each other functional from the last one's. That aims at the state which grows out of the ground state, though where the hole pulls an empty level down, electrons can drift into it. Charges are Bader's, from critic2, and count the hole's own. They're only a rough guide to a shift, since a hole makes its atom's basin swell, and the border between two atoms of one element moves easily. So a species' gain of Bader electrons overstates what the hole draws from the slab, most of all where its atom is bonded to the surface. A bond here is a distance within about 0.4 Å of the sum of two covalent radii. For H that is 0.3 Å, so a line's fragment may be named without an H that bridges to the surface.", "scale": "The calculation gives only differences, so each functional is made to match one measured line of each element, which no shift depends on: Si 2p3/2 at 107.1 eV in SiH4 gas (our estimate from the 107.3 eV that Ozaki et al., 2016 give for Si 2p, which we take for the doublet's centre); Cl 2p3/2 at 207.39 eV in HCl gas (as given by Beach, 1985); N 1s at 405.52 eV in NH3 gas (as given by Jana and Herbert, 2023).", "known_errors": "Our lab check was on OH, water and small molecules on oxides, half of them on TiO₂. r²SCAN missed 14 measured shifts between two lines of one element in one sample by 0.30 eV on average, or 11% of their mean size (HSE06 by 0.31 eV and PBEsol by 0.29 eV), and by 1.1 at most, and had the right sign in 14 of the 14 of 0.2 eV or more. It missed 4 distances between lines of unlike elements by 0.34 eV on average, or 0.16% (HSE06 by 0.26 eV and PBEsol by 0.53 eV), and by 0.5 at most. That met our own marks. It had no case like this one, with such a species on this sort of substrate, so these values' errors may be larger. On the molecules by which we chose the PAW files, r²SCAN's shifts differed on average from those of all-electron PySCF, whose whole core relaxes, by 0.18 eV for Si (7%; 6 molecules; 0.11 eV in the final-state part alone), 0.09 eV for Cl (3%; 7 molecules; 0.03 eV in the final-state part alone) and 0.04 eV for N (1%; 8 molecules; 0.02 eV in the final-state part alone). In tests on a few insulators and semiconductors, a line moved by 0.03 eV on average and 0.16 at most with the holes twice as far apart, at the same coverage (21 holes, in PBEsol); by 0.03 eV on average and 0.10 at most with a thicker slab (9 holes, in PBEsol); by 0.01 eV on average and 0.08 at most with a finer k-mesh (15 holes, in PBEsol); by 0.03 eV on average and 0.13 at most with a cutoff of 600 eV and exact projectors (9 holes, in r²SCAN). Between our thin slabs of one compound, the distance of the substrate's own lines from each other varies by up to about 0.4 eV (0.7 in SrTiO₃). No shift of a surface species from a free molecule was checked against measurements, and such a one also has the error of the face's vacuum level. The lines are for this coverage, and include the field of the species in the other cells. In three PBEsol tests outside metals, a quarter of the coverage moved a line by 0.14 to 0.37 eV, or 14 to 27% of the species' change to the vacuum level. A line also depends on its structure: bonds 0.02 Å shorter moved one molecule's Hf 4f by 0.22 eV.", "substrate": {"about": "Its own lines are of a hole on one atom near the clean slab's middle, which is only 4 Å under its outermost atoms, moved by their initial-state shifts to the mean of that element's atoms there.", "binding_energy_eV": {"Si 2p3/2": {"r²SCAN": 104.67, "HSE06": 104.68, "PBEsol": 104.55}, "N 1s": {"r²SCAN": 400.42, "HSE06": 400.44, "PBEsol": 400.55}}, "standard_deviation_of_those_atoms'_levels_in_r²SCAN_eV": {"Si": 0.05, "N": 0.1}, "electronic_permittivity_in_the_slab's_middle_in_r²SCAN": 4.1, "change_of_the_vacuum_level_from_the_clean_face's_in_r²SCAN_eV": 0.78}, "lines": [{"line": "Si 2p3/2", "atom": "Si1", "which_is": "Si in Cl4Si2, bonded to Cl and Si, and to N of the surface", "atoms_like_it_with_itself": 1, "bond_lengths_ang": {"Cl": [2.09], "Si": [2.36], "surface N": [1.69]}, "height_over_the_clean_face's_outermost_heavy_atom_ang": 1.5, "doubt": "Its energy was slow to settle, probably as electrons drifted into a level that the hole pulls down. So every functional's value may include some or all of that transfer, and a measured line may be split, or lie higher. ", "binding_energy_eV": {"r²SCAN": 105.44, "HSE06": 105.66, "PBEsol": 105.3}, "shifts": [{"from": "the substrate's own line", "eV": {"r²SCAN": 0.77, "HSE06": 0.98, "PBEsol": 0.75}, "initial-state_part_in_r²SCAN_eV": 1.15, "final-state_part_in_r²SCAN_eV": -0.38}, {"from": "free Si2Cl6's Si bonded to 3 Cl and Si", "eV": {"r²SCAN": -3.74, "HSE06": -3.64, "PBEsol": -3.75}, "initial-state_part_in_r²SCAN_eV": -2.43, "final-state_part_in_r²SCAN_eV": -1.31}], "in_r²SCAN": {"bader_charge_without_and_with_the_hole_e": [1.71, 0.99], "species'_gain_of_bader_electrons_with_the_hole": 0.61, "moment_without_and_with_the_hole_muB": [0.23, 0.16], "correction_for_the_hole's_images_already_included_eV": 2.29}}, {"line": "Cl 2p3/2", "atom": "Cl2", "which_is": "Cl in Cl4Si2, bonded to Si", "atoms_like_it_with_itself": 4, "bond_lengths_ang": {"Si": [2.04]}, "height_over_the_clean_face's_outermost_heavy_atom_ang": 5.0, "binding_energy_eV": {"r²SCAN": 204.53, "HSE06": 204.55, "PBEsol": 204.41}, "shifts": [{"from": "free Si2Cl6's Cl bonded to Si", "eV": {"r²SCAN": -1.93, "HSE06": -1.91, "PBEsol": -2.01}, "initial-state_part_in_r²SCAN_eV": -1.07, "final-state_part_in_r²SCAN_eV": -0.86}], "in_r²SCAN": {"bader_charge_without_and_with_the_hole_e": [-0.74, 0.01], "species'_gain_of_bader_electrons_with_the_hole": 0.18, "range_of_the_like_atoms'_initial-state_shifts_from_this_one_eV": [-0.17, 0.16], "correction_for_the_hole's_images_already_included_eV": 2.66}}, {"line": "Si 2p3/2", "atom": "Si3", "which_is": "Si in Cl4Si2, bonded to 3 Cl and Si", "atoms_like_it_with_itself": 1, "bond_lengths_ang": {"Cl": [2.04, 2.06, 2.06], "Si": [2.36]}, "height_over_the_clean_face's_outermost_heavy_atom_ang": 3.1, "binding_energy_eV": {"r²SCAN": 107.04, "HSE06": 107.2, "PBEsol": 106.81}, "shifts": [{"from": "the substrate's own line", "eV": {"r²SCAN": 2.37, "HSE06": 2.53, "PBEsol": 2.26}, "initial-state_part_in_r²SCAN_eV": 2.53, "final-state_part_in_r²SCAN_eV": -0.16}, {"from": "free Si2Cl6's Si bonded to 3 Cl and Si", "eV": {"r²SCAN": -2.14, "HSE06": -2.09, "PBEsol": -2.24}, "initial-state_part_in_r²SCAN_eV": -1.05, "final-state_part_in_r²SCAN_eV": -1.09}], "in_r²SCAN": {"bader_charge_without_and_with_the_hole_e": [1.94, 1.34], "species'_gain_of_bader_electrons_with_the_hole": 0.25, "correction_for_the_hole's_images_already_included_eV": 2.47}}, {"line": "N 1s", "atom": "N4", "which_is": "surface N bonded to H and Si, and to Si of the species", "atoms_like_it_with_itself": 1, "bond_lengths_ang": {"H": [1.04], "Si": [1.75], "species Si": [1.69]}, "hydrogen_bonds": ["donated to N, 1.85 Å from the H"], "height_over_the_clean_face's_outermost_heavy_atom_ang": 0.0, "binding_energy_eV": {"r²SCAN": 401.61, "HSE06": 401.63, "PBEsol": 401.67}, "shifts": [{"from": "the substrate's own line", "eV": {"r²SCAN": 1.19, "HSE06": 1.19, "PBEsol": 1.12}, "initial-state_part_in_r²SCAN_eV": 1.16, "final-state_part_in_r²SCAN_eV": 0.03}], "in_r²SCAN": {"bader_charge_without_and_with_the_hole_e": [-2.0, -1.61], "moment_without_and_with_the_hole_muB": [0.11, 0.05], "correction_for_the_hole's_images_already_included_eV": 2.25}}], "agreement_of_the_functionals": {"shifts_whose_sign_they_agree_on": 6, "shifts_whose_sign_they_disagree_on": 0, "their_mean_span": "0.15 eV, or 8% of the shifts' mean size"}, "clean_face's_top_atoms'_binding_energies_in_r²SCAN_eV": ["N bonded to 2 H and Si, 0.0 Å deep: 402.16", "Si bonded to 4 N, 1.4 Å deep: 104.83", "N bonded to H and 2 Si, 1.5 Å deep: 400.95", "N bonded to 3 Si, 1.2 Å deep: 400.59", "Si bonded to 4 N, 2.9 Å deep: 104.71", "N bonded to 3 Si, 2.9 Å deep: 400.64"], "structure": {"about": "In Å, with z along the outward normal. The atoms with lines are numbered, and the rest of the species and the slab's nearest atoms follow.", "cell_ang": [[13.158, 0.0, 0.0], [-6.579, 11.395, 0.0], [0.0, 0.0, 24.0]], "atoms": ["Si1 0.00 0.00 0.00", "Cl2 -0.51 -0.92 3.43", "Si3 -0.94 -1.53 1.53", "N4 -0.63 -0.23 -1.55", "Cl -2.98 -1.71 1.35", "Cl -0.16 -3.42 1.33", "Cl -0.54 1.84 0.83", "H -0.71 -1.23 -1.82", "Si -1.02 0.72 -2.96", "H -1.96 3.27 -0.70", "H 1.79 0.32 -2.29", "H 1.33 -4.42 -0.71", "H 1.30 3.15 -0.69", "N -0.35 -2.59 -3.02", "H -1.91 -4.23 -0.69", "N -2.71 0.92 -3.04", "N -0.35 2.28 -2.78", "N -0.60 -0.14 -4.41", "H 0.46 -2.74 -2.41", "H -3.06 1.58 -2.35", "H -3.07 -3.27 -1.41", "H -3.81 -0.20 -1.38", "H -5.24 -0.68 -0.70", "N 2.03 0.95 -3.04", "Si 0.13 -1.71 -4.42", "N -2.41 3.58 -1.55", "N 1.79 -4.17 -1.57"]}, "run_times": ["the ground state of a slab in VASP, in PBEsol and then r²SCAN and then HSE06, with its answer to a field (164 atoms): 4,111 s on 16 vCPUs (AMD EPYC).", "a core hole of a slab in VASP, in PBEsol and then r²SCAN and then HSE06, 4 runs (164 atoms): 1,335 to 2,054 s each on 16 vCPUs (AMD EPYC, Intel Xeon)."]}